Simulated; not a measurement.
{"material": "amorphous Zr₀.₆Ta₀.₄O₂.₂ on GaAs", "family": "amorphous insulators on silicon, germanium and other cubic channels", "design": {"channel": "GaAs", "host": "Zr", "guest": "Ta", "share": 0.4, "nitrogen": 0}, "what": "one periodic stack of amorphous Zr₀.₆Ta₀.₄O₂.₂ and GaAs(001), with two interfaces", "formula": "Ga48Ta16Zr24As40O100", "method": "A stack is periodic, with two abrupt interfaces on GaAs(001), and has no native oxide, interlayer, hydrogen or fixed charge. Both of the channel's faces end in Ga. The insulator has just enough extra anions to take the electrons of the faces' cut bonds. The insulator was melted and quenched between the faces by the learned potential PET-MAD, with every mass set to 25 u, under restraints that keep the channel whole, its back bonds free of anions, the anions apart and the film unpolarised. Then r²SCAN relaxed it for up to about eight steps at one k-point, with the channel's inner planes held, and lined up the two sides by the potentials at their atoms. The insulator's edges are medians over 6 cells of the glass alone, which PET-MAD quenched and r²SCAN relaxed. They are from PBE0 with 1/ε∞ of exact exchange, in one snapshot of PET-MAD's zero-point and 300 K vibrations. The channel's edges are HSE06's at r²SCAN's lattice, with the valence edge raised as spin–orbit coupling raises r²SCAN's. The code is our DFT code, but for the channel's lattice and spin–orbit shift and the glass's ε∞, which are VASP's.", "check_against_measurements": {"summary": "This method failed its check, against internal photoemission from one group on 12 channels and photoemission from seven groups on silicon. Between channels, a change in the insulator's conduction edge over the channel's valence edge was 0.68 eV off (root mean square), where 0.5 was allowed and predicting no change gives 0.70. A change of insulator was 0.69 eV off for electrons, against 0.64, and 0.87 for holes, against 0.92. Without silica, both were about twice as far off as predicting no change. Against internal photoemission, the conduction edges of insulators other than silica lay 0.5 eV too low on silicon, on average, and 0.5 eV too high on germanium. Barriers for holes were 0.7 eV too high on average, and Al₂O₃'s and HfO₂'s on silicon 0.9 to 2.3 eV too high. Nine of the alloy channels weren't compared, SiGe among them. The channel's gap, which the barrier for electrons subtracts, is unchecked, as are the density, the permittivity and the bonds.", "properties": {}}, "caveats": ["The potential feels no long-range field, and it sets where the ions near the interface end up, and so the interface's dipole. Melting eight pairs again in r²SCAN moved their mean barriers by up to 0.7 eV, and the standard errors leave that out.", "A stack has a gap if r²SCAN gives it over 0.3 eV at its one k-point. The others are averaged in, and the mean is unsound if they are the majority.", "By our own rule, a cell is partly crystallised if its cations' strongest Bragg peak is over half a perfect crystal's. Glassy ones have 0.15 to 0.4 of it, and some lie between.", "The hybrid's gaps of these glasses can miss those of real films by about 2 eV either way. Silica's is 9.9 eV against a measured 8.9 (Afanas'ev and Stesmans, 2000)."], "this_stack": {"electron_barrier_ev": 1.434, "hole_barrier_ev": 2.821, "r2scan_gap_at_one_k_point_ev": 1.725}, "mean_of_all_stacks": {"electron_barrier_ev": 1.316, "hole_barrier_ev": 2.94, "percent_with_a_gap": 100.0}, "partly_crystallised": false, "strongest_bragg_peak_of_the_cations": 0.225, "mean_atom_of_the_channel_faces": {"bonds_to_insulator_anions": 2.125, "bonds_to_insulator_cations": 0.0, "bonds_along_the_face": 0.0, "share_with_under_four_bonds": 0.0}, "largest_force_left_ev_angstrom": 0.05, "quench_ps": 14.1, "structure_from_learned_potential": {"lattice_angstrom": [[11.336, 0.0, 0.0], [0.0, 11.336, 0.0], [0.0, 0.0, 31.56]], "sites_fractional": [["Ga", 0.9801, 0.003, 0.4496], ["Ga", 0.2681, 0.2674, 0.4457], ["Ga", 0.9764, 0.4746, 0.4534], ["Ga", 0.266, 0.7669, 0.4454], ["Ga", 0.4719, 0.0003, 0.4547], ["Ga", 0.7715, 0.2691, 0.44], ["Ga", 0.4942, 0.4906, 0.4526], ["Ga", 0.7723, 0.7919, 0.4641], ["As", 0.124, 0.3804, 0.4058], ["As", 0.3739, 0.1252, 0.4021], ["As", 0.1214, 0.8822, 0.4067], ["As", 0.3772, 0.6214, 0.4056], ["As", 0.6244, 0.383, 0.4037], ["As", 0.879, 0.126, 0.398], ["As", 0.6247, 0.8837, 0.4137], ["As", 0.8693, 0.6321, 0.4136], ["Ga", 0.007, 0.2521, 0.3581], ["Ga", 0.247, 0.9999, 0.3587], ["Ga", 0.9972, 0.7476, 0.3628], ["Ga", 0.2496, 0.5016, 0.3594], ["Ga", 0.503, 0.2513, 0.359], ["Ga", 0.7458, 0.9979, 0.3602], ["Ga", 0.506, 0.7531, 0.3626], ["Ga", 0.7531, 0.5096, 0.3613], ["As", 0.125, 0.125, 0.3143], ["As", 0.375, 0.375, 0.3143], ["As", 0.125, 0.625, 0.3143], ["As", 0.375, 0.875, 0.3143], ["As", 0.625, 0.125, 0.3143], ["As", 0.875, 0.375, 0.3143], ["As", 0.625, 0.625, 0.3143], ["As", 0.875, 0.875, 0.3143], ["Ga", 0.0, 0.0, 0.2694], ["Ga", 0.25, 0.25, 0.2694], ["Ga", 0.0, 0.5, 0.2694], ["Ga", 0.25, 0.75, 0.2694], ["Ga", 0.5, 0.0, 0.2694], ["Ga", 0.75, 0.25, 0.2694], ["Ga", 0.5, 0.5, 0.2694], ["Ga", 0.75, 0.75, 0.2694], ["As", 0.125, 0.375, 0.2245], ["As", 0.375, 0.125, 0.2245], ["As", 0.125, 0.875, 0.2245], ["As", 0.375, 0.625, 0.2245], ["As", 0.625, 0.375, 0.2245], ["As", 0.875, 0.125, 0.2245], ["As", 0.625, 0.875, 0.2245], ["As", 0.875, 0.625, 0.2245], ["Ga", 0.0, 0.25, 0.1796], ["Ga", 0.25, 0.0, 0.1796], ["Ga", 0.0, 0.75, 0.1796], ["Ga", 0.25, 0.5, 0.1796], ["Ga", 0.5, 0.25, 0.1796], ["Ga", 0.75, 0.0, 0.1796], ["Ga", 0.5, 0.75, 0.1796], ["Ga", 0.75, 0.5, 0.1796], ["As", 0.125, 0.125, 0.1347], ["As", 0.375, 0.375, 0.1347], ["As", 0.125, 0.625, 0.1347], ["As", 0.375, 0.875, 0.1347], ["As", 0.625, 0.125, 0.1347], ["As", 0.875, 0.375, 0.1347], ["As", 0.625, 0.625, 0.1347], ["As", 0.875, 0.875, 0.1347], ["Ga", 0.9908, 0.0029, 0.0878], ["Ga", 0.2522, 0.2539, 0.0902], ["Ga", 0.9958, 0.4997, 0.0898], ["Ga", 0.2497, 0.7492, 0.0873], ["Ga", 0.5031, 0.9986, 0.09], ["Ga", 0.7534, 0.2484, 0.0868], ["Ga", 0.4958, 0.5, 0.0845], ["Ga", 0.7532, 0.7485, 0.0887], ["As", 0.1362, 0.3918, 0.0477], ["As", 0.3769, 0.1239, 0.0462], ["As", 0.1119, 0.8664, 0.0436], ["As", 0.3735, 0.6345, 0.0358], ["As", 0.6208, 0.3652, 0.037], ["As", 0.8968, 0.149, 0.0408], ["As", 0.6422, 0.8878, 0.0449], ["As", 0.8703, 0.6155, 0.0411], ["Ga", 0.0942, 0.2604, 0.9901], ["Ga", 0.2282, 0.0144, 0.0074], ["Ga", 0.0096, 0.722, 0.9956], ["Ga", 0.231, 0.5178, 0.9886], ["Ga", 0.513, 0.2117, 0.9938], ["Ga", 0.7632, 0.0361, 0.9988], ["Ga", 0.5314, 0.7541, 0.0004], ["Ga", 0.7262, 0.5117, 0.9933], ["O", 0.5148, 0.0294, 0.7047], ["Zr", 0.6599, 0.6772, 0.9132], ["O", 0.6192, 0.0273, 0.8597], ["O", 0.1399, 0.1143, 0.9768], ["Zr", 0.6195, 0.9725, 0.9229], ["Zr", 0.9673, 0.3701, 0.6025], ["O", 0.3178, 0.3008, 0.6759], ["O", 0.7572, 0.5152, 0.7328], ["O", 0.7378, 0.1912, 0.7155], ["Zr", 0.9349, 0.5369, 0.7198], ["O", 0.6137, 0.697, 0.7486], ["O", 0.2564, 0.2017, 0.4994], ["O", 0.5445, 0.5465, 0.8007], ["O", 0.7551, 0.5098, 0.9336], ["O", 0.3831, 0.8274, 0.7552], ["O", 0.184, 0.1208, 0.6153], ["Zr", 0.5191, 0.3756, 0.8219], ["Zr", 0.666, 0.3946, 0.587], ["O", 0.1661, 0.4731, 0.8028], ["O", 0.8244, 0.0505, 0.554], ["O", 0.5627, 0.4988, 0.6915], ["O", 0.2584, 0.9847, 0.7218], ["O", 0.8998, 0.6671, 0.6747], ["Zr", 0.0192, 0.6168, 0.9031], ["Ta", 0.3274, 0.3501, 0.9164], ["O", 0.3697, 0.8779, 0.4749], ["Ta", 0.2829, 0.9233, 0.9092], ["O", 0.5581, 0.8106, 0.8205], ["O", 0.928, 0.1234, 0.769], ["O", 0.0212, 0.1028, 0.4945], ["O", 0.6206, 0.0976, 0.9721], ["O", 0.4031, 0.357, 0.4729], ["O", 0.3556, 0.2828, 0.5716], ["Zr", 0.1856, 0.9303, 0.6125], ["Zr", 0.6076, 0.6579, 0.5466], ["O", 0.6309, 0.6386, 0.9779], ["O", 0.1166, 0.9232, 0.9065], ["O", 0.3102, 0.9313, 0.9667], ["O", 0.9261, 0.6102, 0.7778], ["O", 0.4274, 0.0468, 0.7865], ["O", 0.9918, 0.1108, 0.8769], ["Zr", 0.3236, 0.4416, 0.6042], ["Zr", 0.7042, 0.3665, 0.6974], ["O", 0.7306, 0.7728, 0.5216], ["Zr", 0.8336, 0.6319, 0.613], ["O", 0.9012, 0.0114, 0.6766], ["O", 0.7203, 0.4145, 0.8153], ["O", 0.3232, 0.7696, 0.902], ["O", 0.2156, 0.7762, 0.5782], ["Ta", 0.7493, 0.4269, 0.876], ["O", 0.8881, 0.8995, 0.4802], ["O", 0.2275, 0.7205, 0.501], ["Ta", 0.3977, 0.9179, 0.6964], ["Zr", 0.7292, 0.5914, 0.7895], ["O", 0.3407, 0.6571, 0.8203], ["O", 0.8235, 0.4613, 0.6361], ["Zr", 0.9697, 0.7913, 0.797], ["O", 0.5538, 0.3103, 0.7328], ["O", 0.5115, 0.6326, 0.8882], ["O", 0.9918, 0.2942, 0.9467], ["O", 0.3622, 0.4401, 0.8593], ["Zr", 0.4111, 0.4147, 0.7152], ["O", 0.3441, 0.514, 0.9344], ["O", 0.2231, 0.3592, 0.964], ["O", 0.5082, 0.517, 0.5918], ["O", 0.7464, 0.5993, 0.8601], ["O", 0.0822, 0.9445, 0.8036], ["Zr", 0.5918, 0.1309, 0.7501], ["Zr", 0.8946, 0.8933, 0.5523], ["O", 0.0529, 0.9765, 0.568], ["O", 0.8997, 0.3596, 0.7099], ["O", 0.3587, 0.527, 0.6579], ["O", 0.1891, 0.1356, 0.7991], ["Ta", 0.436, 0.2493, 0.5207], ["O", 0.7369, 0.1711, 0.4832], ["O", 0.7266, 0.8387, 0.8877], ["Ta", 0.9388, 0.8516, 0.6755], ["O", 0.1017, 0.6053, 0.9658], ["O", 0.7836, 0.7696, 0.7991], ["O", 0.591, 0.3837, 0.8816], ["O", 0.8227, 0.2756, 0.8817], ["O", 0.039, 0.2771, 0.8251], ["O", 0.8865, 0.3503, 0.4715], ["O", 0.577, 0.315, 0.5381], ["Ta", 0.0231, 0.1036, 0.8155], ["O", 0.4659, 0.7759, 0.5554], ["O", 0.1795, 0.3064, 0.8859], ["O", 0.4595, 0.771, 0.6769], ["Ta", 0.3453, 0.6119, 0.8789], ["Zr", 0.9348, 0.9076, 0.9008], ["Ta", 0.3244, 0.8311, 0.5353], ["Zr", 0.2267, 0.3119, 0.8203], ["O", 0.0367, 0.2625, 0.5551], ["O", 0.9502, 0.4608, 0.8818], ["O", 0.6883, 0.0004, 0.7777], ["O", 0.744, 0.5464, 0.5618], ["O", 0.151, 0.3821, 0.6243], ["O", 0.282, 0.9857, 0.5511], ["O", 0.9443, 0.8333, 0.7339], ["O", 0.1173, 0.5524, 0.7222], ["Zr", 0.5152, 0.6227, 0.6515], ["O", 0.8069, 0.9831, 0.9433], ["O", 0.5512, 0.5782, 0.4957], ["O", 0.8775, 0.9498, 0.8364], ["O", 0.5661, 0.2033, 0.8108], ["O", 0.4396, 0.2618, 0.9445], ["O", 0.8195, 0.312, 0.5691], ["Zr", 0.2564, 0.9521, 0.7833], ["O", 0.3396, 0.9464, 0.6417], ["O", 0.3794, 0.2286, 0.8575], ["O", 0.9415, 0.7594, 0.9421], ["O", 0.6596, 0.6839, 0.6178], ["Ta", 0.1044, 0.6257, 0.543], ["Ta", 0.7088, 0.903, 0.8242], ["Zr", 0.8657, 0.1943, 0.5232], ["O", 0.3635, 0.5819, 0.7433], ["O", 0.4809, 0.1004, 0.5011], ["Ta", 0.9904, 0.2873, 0.8889], ["O", 0.0941, 0.854, 0.6594], ["O", 0.9779, 0.7521, 0.8625], ["O", 0.442, 0.0209, 0.905], ["O", 0.3649, 0.3531, 0.7778], ["Ta", 0.167, 0.2379, 0.6578], ["O", 0.6356, 0.3201, 0.6412], ["O", 0.175, 0.5975, 0.881], ["Ta", 0.457, 0.085, 0.8445], ["Zr", 0.1428, 0.1274, 0.5425], ["O", 0.9982, 0.5531, 0.5859], ["O", 0.2453, 0.5423, 0.5643], ["Ta", 0.4821, 0.7067, 0.7813], ["O", 0.3109, 0.9755, 0.8476], ["Ta", 0.21, 0.5973, 0.7687], ["O", 0.1485, 0.7475, 0.781], ["O", 0.0631, 0.5316, 0.4981], ["O", 0.9974, 0.7482, 0.5373], ["Zr", 0.9228, 0.1751, 0.7069], ["O", 0.1071, 0.1927, 0.7098], ["O", 0.5576, 0.8232, 0.9451], ["O", 0.8762, 0.8169, 0.6131], ["O", 0.9857, 0.241, 0.645]]}, "structure_after_r2scan": {"lattice_angstrom": [[11.336, 0.0, 0.0], [0.0, 11.336, 0.0], [0.0, 0.0, 31.56]], "sites_fractional": [["Ga", 0.9777, 0.0023, 0.4501], ["Ga", 0.2662, 0.264, 0.4443], ["Ga", 0.9765, 0.472, 0.4527], ["Ga", 0.2663, 0.7652, 0.4449], ["Ga", 0.4723, 0.9961, 0.4535], ["Ga", 0.7714, 0.2681, 0.4417], ["Ga", 0.4934, 0.4873, 0.4535], ["Ga", 0.7728, 0.7868, 0.464], ["As", 0.1231, 0.3786, 0.4053], ["As", 0.3743, 0.1232, 0.4015], ["As", 0.1206, 0.8814, 0.4073], ["As", 0.378, 0.6198, 0.4061], ["As", 0.6245, 0.3813, 0.4048], ["As", 0.8771, 0.1259, 0.3988], ["As", 0.6253, 0.8804, 0.4136], ["As", 0.8693, 0.6305, 0.4135], ["Ga", 0.0054, 0.2508, 0.3579], ["Ga", 0.2458, 0.9984, 0.3586], ["Ga", 0.9969, 0.7471, 0.3625], ["Ga", 0.2498, 0.501, 0.3593], ["Ga", 0.5032, 0.2513, 0.359], ["Ga", 0.7452, 0.9969, 0.3602], ["Ga", 0.5057, 0.7521, 0.3623], ["Ga", 0.7523, 0.5083, 0.3613], ["As", 0.125, 0.125, 0.3143], ["As", 0.375, 0.375, 0.3143], ["As", 0.125, 0.625, 0.3143], ["As", 0.375, 0.875, 0.3143], ["As", 0.625, 0.125, 0.3143], ["As", 0.875, 0.375, 0.3143], ["As", 0.625, 0.625, 0.3143], ["As", 0.875, 0.875, 0.3143], ["Ga", 0.0, 0.0, 0.2694], ["Ga", 0.25, 0.25, 0.2694], ["Ga", 0.0, 0.5, 0.2694], ["Ga", 0.25, 0.75, 0.2694], ["Ga", 0.5, 0.0, 0.2694], ["Ga", 0.75, 0.25, 0.2694], ["Ga", 0.5, 0.5, 0.2694], ["Ga", 0.75, 0.75, 0.2694], ["As", 0.125, 0.375, 0.2245], ["As", 0.375, 0.125, 0.2245], ["As", 0.125, 0.875, 0.2245], ["As", 0.375, 0.625, 0.2245], ["As", 0.625, 0.375, 0.2245], ["As", 0.875, 0.125, 0.2245], ["As", 0.625, 0.875, 0.2245], ["As", 0.875, 0.625, 0.2245], ["Ga", 0.0, 0.25, 0.1796], ["Ga", 0.25, 0.0, 0.1796], ["Ga", 0.0, 0.75, 0.1796], ["Ga", 0.25, 0.5, 0.1796], ["Ga", 0.5, 0.25, 0.1796], ["Ga", 0.75, 0.0, 0.1796], ["Ga", 0.5, 0.75, 0.1796], ["Ga", 0.75, 0.5, 0.1796], ["As", 0.125, 0.125, 0.1347], ["As", 0.375, 0.375, 0.1347], ["As", 0.125, 0.625, 0.1347], ["As", 0.375, 0.875, 0.1347], ["As", 0.625, 0.125, 0.1347], ["As", 0.875, 0.375, 0.1347], ["As", 0.625, 0.625, 0.1347], ["As", 0.875, 0.875, 0.1347], ["Ga", 0.9914, 0.0025, 0.088], ["Ga", 0.2519, 0.2534, 0.0904], ["Ga", 0.9955, 0.4997, 0.0899], ["Ga", 0.2499, 0.748, 0.0874], ["Ga", 0.5038, 0.9981, 0.0903], ["Ga", 0.7535, 0.2481, 0.0869], ["Ga", 0.4952, 0.4999, 0.0845], ["Ga", 0.7524, 0.7486, 0.0887], ["As", 0.1342, 0.3892, 0.0482], ["As", 0.3764, 0.1219, 0.0471], ["As", 0.1101, 0.8637, 0.0443], ["As", 0.371, 0.6316, 0.036], ["As", 0.6192, 0.3634, 0.0376], ["As", 0.8972, 0.1479, 0.0411], ["As", 0.6414, 0.8877, 0.0449], ["As", 0.8674, 0.6139, 0.0416], ["Ga", 0.0894, 0.2539, 0.9914], ["Ga", 0.2298, 0.0095, 0.0087], ["Ga", 0.0065, 0.7204, 0.9964], ["Ga", 0.2258, 0.5144, 0.988], ["Ga", 0.5105, 0.2099, 0.9947], ["Ga", 0.7618, 0.0341, 0.9997], ["Ga", 0.5273, 0.7537, 0.0014], ["Ga", 0.7222, 0.5106, 0.9938], ["O", 0.5084, 0.0126, 0.7058], ["Zr", 0.6531, 0.6737, 0.9139], ["O", 0.6112, 0.0201, 0.8609], ["O", 0.1456, 0.1116, 0.9776], ["Zr", 0.6156, 0.9706, 0.9243], ["Zr", 0.975, 0.375, 0.6035], ["O", 0.3029, 0.2854, 0.683], ["O", 0.7463, 0.5068, 0.7323], ["O", 0.7217, 0.1773, 0.7171], ["Zr", 0.9192, 0.5247, 0.7143], ["O", 0.6056, 0.6894, 0.7506], ["O", 0.2543, 0.194, 0.4976], ["O", 0.5348, 0.5377, 0.8012], ["O", 0.7474, 0.5081, 0.9338], ["O", 0.3751, 0.8197, 0.757], ["O", 0.1811, 0.1103, 0.6175], ["Zr", 0.509, 0.3691, 0.8228], ["Zr", 0.6584, 0.3874, 0.5833], ["O", 0.1515, 0.4616, 0.8051], ["O", 0.8285, 0.0514, 0.5561], ["O", 0.5499, 0.4864, 0.695], ["O", 0.2538, 0.9747, 0.7218], ["O", 0.881, 0.6818, 0.6784], ["Zr", 0.0107, 0.6134, 0.904], ["Ta", 0.3186, 0.3443, 0.9173], ["O", 0.3702, 0.8748, 0.4747], ["Ta", 0.2788, 0.9185, 0.9111], ["O", 0.5505, 0.8012, 0.8223], ["O", 0.9184, 0.113, 0.7695], ["O", 0.0195, 0.1006, 0.4955], ["O", 0.6184, 0.0961, 0.9733], ["O", 0.3999, 0.353, 0.4727], ["O", 0.3499, 0.2732, 0.5704], ["Zr", 0.1812, 0.9208, 0.6124], ["Zr", 0.6074, 0.6553, 0.5474], ["O", 0.6284, 0.6388, 0.9794], ["O", 0.1125, 0.9191, 0.9089], ["O", 0.3091, 0.9222, 0.9685], ["O", 0.9123, 0.6077, 0.7737], ["O", 0.4171, 0.0449, 0.7875], ["O", 0.9804, 0.1006, 0.8788], ["Zr", 0.3198, 0.4341, 0.6016], ["Zr", 0.6895, 0.3541, 0.7022], ["O", 0.7314, 0.7649, 0.522], ["Zr", 0.8348, 0.6339, 0.6155], ["O", 0.8817, 0.0089, 0.6744], ["O", 0.715, 0.409, 0.8157], ["O", 0.316, 0.7639, 0.9035], ["O", 0.2162, 0.7706, 0.5775], ["Ta", 0.7413, 0.4221, 0.8761], ["O", 0.8824, 0.9001, 0.4805], ["O", 0.2307, 0.7178, 0.5006], ["Ta", 0.3904, 0.9038, 0.6966], ["Zr", 0.7239, 0.5862, 0.7891], ["O", 0.3322, 0.6493, 0.8213], ["O", 0.8698, 0.4768, 0.6462], ["Zr", 0.9621, 0.7828, 0.7964], ["O", 0.5395, 0.2986, 0.7359], ["O", 0.5032, 0.6266, 0.8905], ["O", 0.9843, 0.2809, 0.948], ["O", 0.3543, 0.4342, 0.8614], ["Zr", 0.3971, 0.4049, 0.7173], ["O", 0.3342, 0.5103, 0.9357], ["O", 0.2128, 0.3554, 0.9642], ["O", 0.5046, 0.5085, 0.5922], ["O", 0.7384, 0.595, 0.8603], ["O", 0.0794, 0.9342, 0.8056], ["Zr", 0.5783, 0.1186, 0.7517], ["Zr", 0.8945, 0.8929, 0.551], ["O", 0.054, 0.9723, 0.5677], ["O", 0.8806, 0.3432, 0.7146], ["O", 0.3539, 0.5095, 0.6574], ["O", 0.1787, 0.1265, 0.8008], ["Ta", 0.429, 0.24, 0.5188], ["O", 0.7377, 0.1738, 0.4864], ["O", 0.7213, 0.836, 0.8883], ["Ta", 0.9312, 0.8528, 0.6771], ["O", 0.0946, 0.6021, 0.9669], ["O", 0.7762, 0.764, 0.8001], ["O", 0.5834, 0.3795, 0.8821], ["O", 0.8119, 0.2704, 0.8842], ["O", 0.0265, 0.2639, 0.8269], ["O", 0.8866, 0.3505, 0.473], ["O", 0.5706, 0.3064, 0.5369], ["Ta", 0.0098, 0.09, 0.8166], ["O", 0.4677, 0.7723, 0.556], ["O", 0.1693, 0.2982, 0.887], ["O", 0.4479, 0.7522, 0.6793], ["Ta", 0.3372, 0.607, 0.88], ["Zr", 0.931, 0.9047, 0.9015], ["Ta", 0.327, 0.8292, 0.535], ["Zr", 0.2141, 0.301, 0.8221], ["O", 0.0402, 0.2575, 0.5569], ["O", 0.9437, 0.4533, 0.8838], ["O", 0.6773, 0.9927, 0.7795], ["O", 0.7418, 0.5395, 0.5663], ["O", 0.1549, 0.3725, 0.6248], ["O", 0.2829, 0.9819, 0.5519], ["O", 0.9429, 0.846, 0.7356], ["O", 0.1012, 0.5309, 0.7221], ["Zr", 0.5105, 0.6084, 0.6529], ["O", 0.8032, 0.979, 0.9445], ["O", 0.5525, 0.5689, 0.4983], ["O", 0.8709, 0.9476, 0.8359], ["O", 0.5573, 0.1959, 0.8133], ["O", 0.4335, 0.2628, 0.9467], ["O", 0.8228, 0.3164, 0.572], ["Zr", 0.2519, 0.9512, 0.7839], ["O", 0.3365, 0.9318, 0.6416], ["O", 0.3693, 0.2222, 0.8605], ["O", 0.9379, 0.7577, 0.9431], ["O", 0.6569, 0.6735, 0.6214], ["Ta", 0.1052, 0.6272, 0.5409], ["Ta", 0.7018, 0.8957, 0.8257], ["Zr", 0.8685, 0.1959, 0.5251], ["O", 0.3471, 0.5701, 0.744], ["O", 0.48, 0.0925, 0.5011], ["Ta", 0.9798, 0.2791, 0.8903], ["O", 0.0871, 0.8545, 0.6604], ["O", 0.9702, 0.7483, 0.863], ["O", 0.4361, 0.0204, 0.907], ["O", 0.3539, 0.3452, 0.7809], ["Ta", 0.1574, 0.2248, 0.6597], ["O", 0.6528, 0.3306, 0.6413], ["O", 0.1664, 0.5926, 0.8826], ["Ta", 0.4494, 0.0808, 0.8466], ["Zr", 0.1432, 0.1227, 0.5427], ["O", 0.9988, 0.5569, 0.5841], ["O", 0.2426, 0.5381, 0.5634], ["Ta", 0.4728, 0.6992, 0.7833], ["O", 0.3094, 0.9661, 0.8489], ["Ta", 0.1931, 0.5804, 0.7683], ["O", 0.1336, 0.729, 0.7806], ["O", 0.0645, 0.5315, 0.4966], ["O", 0.0016, 0.7517, 0.5348], ["Zr", 0.91, 0.1656, 0.7074], ["O", 0.0939, 0.1682, 0.7099], ["O", 0.5534, 0.8212, 0.946], ["O", 0.877, 0.8123, 0.611], ["O", 0.9828, 0.2451, 0.6475]]}, "definitions": "The barrier for holes is the channel's valence edge less the insulator's, and that for electrons is the insulator's conduction edge less the channel's. By our own rule, the glass's valence edge passes over one filled level for every 20 anions, which in oxides usually puts it 0.2 to 0.7 eV under the highest, and with nitrogen can put it further. Its conduction edge passes over up to as many empty levels that are spread over fewer than ten atoms.", "run_times": ["r²SCAN and HSE06 on the channel's crystal in our DFT code (8 atoms): 46 s on 16 vCPUs (Intel Xeon).", "melt, quench and vibrations of the glass with PET-MAD, 6 runs (96 atoms): 2,016 to 2,925 s each on 4 vCPUs (AMD EPYC).", "r²SCAN relaxation of the glass in our DFT code, 6 runs (96 atoms): 234 to 653 s each on 16 vCPUs (AMD EPYC, Intel Xeon).", "levels of the glass in our DFT code, once with HSE06 and twice with dielectric-dependent PBE0, 6 runs (96 atoms): 194 to 673 s each on 16 vCPUs (AMD EPYC, Intel Xeon).", "melt and quench of the insulator on the channel with PET-MAD, 10 runs (228 atoms): 960 to 3,645 s each on 16 vCPUs (AMD EPYC).", "r²SCAN relaxation of the stack in our DFT code, 10 runs (228 atoms): 246 to 506 s each on 16 vCPUs (AMD EPYC, Intel Xeon)."]}